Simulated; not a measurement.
{"formula": "HgAl2Se4", "space_group": "I-4", "property": "Seebeck coefficient against doping and temperature", "of": {"carriers": "holes"}, "method": {"name": "Boltzmann equation at a constant relaxation time, on r²SCAN's bands with spin–orbit coupling", "program": "The DFT code and BoltzTraP2 26.3.1", "known_error": "In our only tests with gaps over 1 eV in r²SCAN, on three oxides and TiCoSb, whose gaps reach 2.2 eV, it fell short of all 14 measured coefficients, typically by a third."}, "notes": ["BoltzTraP2 interpolated the bands from 227 k-points that symmetry leaves distinct, and misses further points near the edges by about 1 meV.", "Each mass is that of one parabolic band with as many holes and the same conductivity or Seebeck coefficient.", "The values without an axis are for grains of all orientations side by side.", "While one sign of carrier conducts, the coefficient depends on how the relaxation time changes with energy, and not on its length. The second set of values has scattering in proportion to the density of states, which in doped crystals missed measurements by more, nearly always falling short, and sometimes had the wrong sign.", "Doping only moves the Fermi level in the static crystal's bands, which is crude at 10²¹ per cm³. Phonon drag and polarons are left out, and whether the crystal can be so doped or so heated isn't calculated.", "The remaining notes are on the crystal's structure and ground state.", "The gap in r²SCAN is typically 20 to 30% too narrow, by our tests.", "With spin–orbit coupling a gap in r²SCAN is usually too narrow, so it needn't be nearer the real one than the gap without."], "caution": "Some of these results are doubtful; see the notes after them.", "values": {"net_doping_per_cm3": [1e+18, 1e+19, 1e+20, 1e+21], "seebeck_coefficient_microvolt_per_K": {"300 K": [616, 423, 256, 122], "600 K": [760, 562, 366, 183], "900 K": [808, 610, 412, 218]}, "seebeck_coefficient_with_scattering_by_density_of_states_microvolt_per_K": {"300 K": [419, 228, 84, 35], "600 K": [606, 409, 222, 91], "900 K": [704, 507, 313, 148]}, "seebeck_coefficient_by_axis_microvolt_per_K": {"a": {"300 K": [607, 415, 252, 119], "600 K": [755, 557, 362, 180], "900 K": [805, 607, 409, 216]}, "c": {"300 K": [633, 439, 265, 128], "600 K": [768, 570, 374, 190], "900 K": [813, 614, 416, 222]}}, "conductivity_over_relaxation_time_1e18_per_ohm_m_s": {"300 K": [0.019, 0.19, 1.8, 15], "600 K": [0.013, 0.13, 1.3, 12], "900 K": [0.01, 0.1, 1.0, 9.3]}, "conductivity_over_relaxation_time_by_axis_1e18_per_ohm_m_s": {"a": {"300 K": [0.02, 0.19, 1.7, 14], "600 K": [0.013, 0.13, 1.2, 11], "900 K": [0.0097, 0.097, 0.96, 8.8]}, "c": {"300 K": [0.019, 0.19, 1.8, 16], "600 K": [0.014, 0.14, 1.4, 13], "900 K": [0.011, 0.11, 1.1, 10]}}, "fermi_level_below_the_valence_band_top_eV": {"300 K": [-0.09, -0.03, 0.03, 0.12], "600 K": [-0.29, -0.18, -0.05, 0.08], "900 K": [-0.52, -0.34, -0.16, 0.03]}, "conductivity_mass_in_electron_masses": {"300 K": [1.5, 1.5, 1.6, 1.9], "600 K": [2.1, 2.1, 2.2, 2.5], "900 K": [2.8, 2.8, 2.8, 3.0]}, "seebeck_mass_in_electron_masses": {"300 K": [2.6, 2.7, 3.3, 4.6], "600 K": [3.9, 3.9, 4.0, 4.1], "900 K": [3.8, 3.8, 3.8, 3.7]}, "highest_power_factor_over_relaxation_time_1e10_W_per_m_K2_s": {"300 K": 22, "600 K": 39, "900 K": 44}, "doping_at_that_power_factor_per_cm3": {"300 K": 1e+21, "600 K": 1e+21, "900 K": 1e+21}, "seebeck_coefficient_at_that_power_factor_microvolt_per_K": {"300 K": 122, "600 K": 183, "900 K": 218}, "gap_of_these_bands_eV": 1.82}, "structure": {"cell": {"a": 5.811, "c": 10.819}, "sites": [["Hg", "2a", 0, 0, 0], ["Al", "2b", 0, 0, 0.5], ["Al", "2c", 0, 0.5, 0.25], ["Se", "8g", 0.2279, 0.2307, 0.6377]], "relaxed_in": "r²SCAN", "starting_structure": "a measured one from the Crystallography Open Database"}, "ground_state": {"method": "r²SCAN", "program": "dft", "energy_above_hull_meV_per_atom": 0, "magnetic_order": "none"}, "notes_on_the_results": {"notes": ["The bands have a gap of 1.82 eV, against a gap of 1.94 eV without spin–orbit coupling.", "Within 0.3 eV of their top, the valence bands have maxima at Γ (one valley), at Γ (one valley, 0.06 eV lower) and at a point near k = (0.43, 0.43, 0) (4 valleys, in one spin–orbit branch, 0.30 eV lower). Here k is in the reciprocal axes of the conventional cell. Valleys with a barrier of under 15 meV between them count as one. Where the coupling parts the spins, a valley that is named for a point may lie beside it.", "The highest power factor is sought among the dopings of 10¹⁷ to 10²¹ per cm³ that give the coefficient the carriers' own sign, and leave the Fermi level within 0.5 eV of the gap. At 300, 600 and 900 K it is still rising at one of those limits.", "The remaining notes are on the crystal's structure and ground state.", "Learned potentials relaxed some other structures of this formula and put them higher, and DFT didn't calculate them, so one may still be lower."]}, "run_times": {"this_property": ["r²SCAN+SOC single point with band energies, 4 runs (7 atoms, 4×4×4 k-mesh): from 8 s (bands at 15 k-points) to 45 s (bands at 159 k-points) on 16 vCPUs (Intel Xeon), summing to 77 s.", "BoltzTraP2, band interpolation and Boltzmann transport (7 atoms, 12 bands, 227 irreducible k-points): 11 s on 4 vCPUs (Intel Xeon).", "BoltzTraP2, band interpolation and search for valleys (7 atoms, 12 bands, 227 irreducible k-points): 10 s on 4 vCPUs (Intel Xeon).", "Together these used 22 vCPU-minutes."]}}